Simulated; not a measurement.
{"property": "adsorption energy", "adsorbate": "SiBr4", "adsorbate_name": "silicon tetrabromide", "adsorbate_formula": "Br4Si", "surface": "bare W(110)", "series": ["Adsorption of the compounds SiX4 on bare W(110), changing the ligands", "Adsorption of the compounds MBr4 on bare W(110), changing the central atom M", "Adsorption of SiBr4 on the close-packed faces of bare metals, changing the metal", "Adsorption of SiBr4 on the metals, nitrides and oxides that meet in selective deposition, changing the surface"], "definition": "The energy of the slab with one adsorbate, less those of the relaxed clean slab and the free adsorbate, so that a negative one means binding. It has no zero-point, thermal or spin–orbit term.", "method": "Plane-wave PAW DFT, with a dipole correction and Gaussian smearing of 0.2 eV, extrapolated to none. r²SCAN+rVV10 relaxed the slabs at a cutoff of 570 eV with a Γ-centred 3×3 mesh. rev-vdW-DF2 and vdW-DF2 each relaxed the lowest structure and its references again, with no search of its own (so a looser form may be lower in it) and with the slab scaled to its own lattice, at 510 eV (570 for vdW-DF2). The free adsorbate is in a box, at Γ with 0.01 eV of smearing. The DFT code's cutoffs are the middle of a smooth edge, and its single points have its search for lower electronic states. The slab's runs have no spin.", "slab": "The slab was cut from the bulk crystal, with 4 atomic layers. The lowest 2 are held at the bulk's places. Its cell has 64 W, and one adsorbate on one side, which is 0.88 per nm².", "search": "The learned potential PET-MAD with D3 and another learned potential proposed poses from 208 starts and 48 further moves. DFT took a few steps in 18 trials, and went on to relax 10. The search was for the whole molecule, and didn't look for its reactions, whose products may lie much lower. Starts were put in contact, so a barrier may lie between the gas and a structure here.", "known_errors": "Against 21 measured energies of atoms, CH₃, CO and NO on late transition metals, most at a higher coverage than ours, r²SCAN+rVV10 failed our check. It missed them by 0.55 eV on average (23% of their mean), always binding too strongly, and changes between like cases by 0.14 eV (38%). The other methods' errors in the energies were 20% in rev-vdW-DF2, 8% in vdW-DF2 and 8% in RPBE. For CO and NO alone r²SCAN+rVV10's error was 51%, and it put CO on another site on 4 of 5 metals where it is measured on top. None of those adsorbates had Br or Si. Against the RPA on its own structures, on Cu, Ru, Mo and TiN, r²SCAN+rVV10 bound molecules more strongly by 0.42 eV on average (44%, in 38 cases), and atoms and radicals by 0.45 eV (12%, in 17). rev-vdW-DF2 did so by 21% and 13%. In 70 random cases, two searches that were at least as thorough as this one differed by over 0.05 eV in five (by up to 1.2 eV, or about 50%), and in a sixth only one of them found a minimum with the molecule whole. So a lower structure is missed in a few per cent or more. In 25 cases, 1.3 to 2 times the area moved the energy by 0.02 eV on average (1%), and 0.19 at most. On ten metallic faces two more held layers moved CO's and O's energies by 0.06 eV on average (2%), and by 0.13 at most.", "outcome": "No start stayed whole when DFT relaxed it, even one that began with no bond to the surface, so there is no value for the whole adsorbate. The rest is for the lowest product of those starts or of the same at other sites, which needn't be the lowest that there is.", "energy_of_that_product_eV": {"r²SCAN+rVV10": -6.95, "rev-vdW-DF2": -6.35, "vdW-DF2": -4.81}, "agreement": "The 3 functionals agree on the sign. They span 2.14 eV, or 31% of r²SCAN+rVV10's value.", "in_r²SCAN+rVV10": {"geometry": {"about": "A bond here is a distance within 0.4 Å of the sum of two covalent radii, or 0.3 Å with H.", "binding": "It is split into BrSi (bonded to the surface's W) and 3 × Br (bonded to the surface's W). Within the adsorbate 3 Br–Si bonds opened.", "bonds_to_the_surface": {"adsorbate Si (which had bonds to 4 Br) to surface W": {"ang": [2.44, 2.46, 2.69, 2.77], "bond_index_ICOBI": [0.6, 0.58, 0.45, 0.39]}, "adsorbate Br (which had bonds to 1 Si) to surface W": {"ang": [2.58, 2.65, 2.68, 2.69, 2.69, 2.7, 2.71, 2.72, 2.77], "bond_index_ICOBI": [0.41, 0.36, 0.32, 0.32, 0.31, 0.32, 0.3, 0.31, 0.28]}}, "height_of_its_lowest_Si_over_the_outermost_W_ang": 1.78, "its_most_changed_bonds_free_and_adsorbed_ang": {"Br–Si": [[2.194, 2.233]]}, "largest_move_in_the_slab_but_for_H_ang": {"W": 0.17}, "shortest_distance_to_its_periodic_images_ang": 5.02}, "rVV10's_term_within_the_whole_eV": -0.88, "bader_charges_e": {"net_on_the_adsorbate's_atoms": -1.99, "at_its_closest_bonds_before_and_after": {"adsorbate Br (which had bonds to 1 Si)": [-0.68, -0.52], "adsorbate Si (which had bonds to 4 Br)": [2.72, 0.29], "surface W": [-0.06, -0.01]}}, "dipole_of_the_free_adsorbate_debye": 0.01, "work_function_clean_and_covered_eV": [4.99, 4.71], "d_band_centre_of_the_clean_site_from_the_fermi_level_eV": {"W": 0.0}, "structure": {"about": "In Å, from the slab's nearest atom, with z along the outward normal.", "cell_ang": [[10.951, 0.0, 0.0], [-3.65, 10.325, 0.0], [0.0, 0.0, 28.0]], "adsorbate": ["Si 1.00 1.31 1.80", "Br 4.18 -0.94 2.11", "Br -0.61 4.49 2.15", "Br 1.07 1.40 4.03", "Br 4.97 4.32 2.10"], "nearest_atoms_of_the_slab": ["W 0.00 0.00 0.00", "W 1.93 2.67 -0.03", "W -1.86 5.24 0.02", "W 3.62 5.25 0.03", "W 5.52 0.10 0.03", "W 2.71 0.09 0.12", "W 3.67 -2.52 0.00", "W 6.45 5.21 0.03", "W 4.63 2.63 0.01", "W 0.97 5.21 0.05", "W -0.83 2.59 0.16", "W 6.46 -2.55 0.01", "W 7.38 2.59 -0.01"]}}, "as_the_other_functionals_relaxed_it": {"rev-vdW-DF2": {"lattice_longer_by_percent": 0.3, "bond_from_its_Si_to_W_ang": 2.46}, "vdW-DF2": {"lattice_longer_by_percent": 2.7, "bond_from_its_Si_to_W_ang": 2.5}}, "orbital_levels_from_the_vacuum_eV": {"about": "An empty level within 1.2 eV of the vacuum is left out.", "r²SCAN+rVV10": {"free_adsorbate": {"highest_filled": -7.7, "lowest_empty": -2.33}}}, "runs_below": "They are those on the slab with its adsorbate, and any that ran out of memory. The references' had like inputs, and are left out with their warnings. The first steps were stopped after six on purpose, which the DFT code can call a failure.", "run_times": ["relaxations with a learned potential, and not DFT (69 atoms): 16 s on one shared H100.", "search for poses with the learned potential PET-MAD-S 1.6.0 and D3 (69 atoms): 649 s on 16 vCPUs (AMD EPYC).", "r²SCAN+rVV10 first steps from several poses in the DFT code, 6 runs (69 atoms): 339 to 1,895 s each on 8 vCPUs (AMD EPYC, AMD EPYC 9755, Intel Xeon).", "r²SCAN+rVV10 relaxation, 9 runs (69 atoms): 253 to 1,770 s each on 8 vCPUs (AMD EPYC, Intel Xeon).", "run in the DFT code that needed more memory, 2 runs: 329 to 691 s each on 8 vCPUs (AMD EPYC, AMD EPYC 9755).", "r²SCAN+rVV10 single point (69 atoms): 968 s on 16 vCPUs (AMD EPYC 9755).", "rev-vdW-DF2 relaxation (69 atoms): 393 s on 8 vCPUs (AMD EPYC 9755).", "rev-vdW-DF2 single point (69 atoms): 207 s on 8 vCPUs (AMD EPYC 9755).", "vdW-DF2 relaxation (69 atoms): 454 s on 8 vCPUs (AMD EPYC 9755).", "vdW-DF2 single point (69 atoms): 122 s on 16 vCPUs (AMD EPYC 9755)."]}